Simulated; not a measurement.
{"step": "CH3CH2CH2C* → CH3CH2CHC* + H*", "face": "ScSi(010)", "about": "Part of a network of reactions for the thermal atomic layer deposition of ScSi on itself. The slab was cut from the crystal at rev-vdW-DF2's lattice (a = 3.975, b = 9.870, c = 3.658 Å), and is 7.6 Å thick, with its lowest 50% of atoms held and Sc and Si outermost. In rev-vdW-DF2 it had the lowest surface energy of 26 endings of 9 low-index faces that aren't polar, each in its smallest cell, at chemical potentials midway between those of the film's equilibria with its two neighbouring solids. In rev-vdW-DF2's tests of this slab with Cl, CO and an adatom, a finer k-mesh than the energies' moved an energy of adsorption by up to 0.01 eV (0.6%), a wider cell (where the site was the same) by 0.007 eV (0.3%), and more held layers by 0.02 eV (1.1%), where the percentages are of those energies' mean size. Its low work function can bring the program's warning of density in the vacuum, but 7.5 Å more vacuum moved the energies of HN(CH₃)₂, CH₃ and Br by at most 0.001 eV (0.1% of their binding).", "method": "Plane-wave PAW DFT in our DFT code. rev-vdW-DF2 made the structures and vibrations, from starts that learned potentials proposed, and r²SCAN+rVV10, optB88-vdW and RPBE are single points on those structures. optB88-vdW is close kin to rev-vdW-DF2, so their agreement shows little, and RPBE has no dispersion, so it binds large fragments too weakly. A star marks what is adsorbed. Each fragment is alone in its cell on a clean face, where a film that grows is crowded and rough. Energies are electronic, with no zero-point energy unless they say so. The slab is Sc32Si32, with its lowest 32 atoms held, in a cell of 1.16 nm² by 25 Å, with a dipole correction. Its k-mesh is 2×2 shifted for structures and 3×3 for energies, which are extrapolated from a Gaussian smearing of 0.2 eV. Each energy had a search for lower electronic states. rev-vdW-DF2's also tested for a magnet, and the other methods have spin only where it found one. Wavenumbers are with the slab held still, so by the reduced mass the stretch of a bond to one of its atoms is too low, by up to about half where that atom is much the lighter. Reactants and products are each at their lowest found, and apart, from runs that aren't among those timed here. Atoms count as bonded within 1.22 times the sum of their covalent radii plus 0.1 Å, and hollows of different stacking aren't told apart.", "search": "The learned potential PET-MAD began 18 scans and 40 guesses with the bonds half made, and refined the lowest, which it also tried at 24 other places. Another learned potential climbed from 32 copies of the lowest tops. DFT tried 3 of the lowest paths, and a lower one may exist. Moves between sites and conformers are taken to be faster than the step. One calculator jumped between all these structures, which is the likely cause of any warning on its trajectory's energy.", "known_errors": ["Against 15 barriers of small molecules on Ru, Rh, Ir and NiAl, derived from measurements (three are those of functionals that match molecular beams, one of them RPBE), the mean absolute error was 0.41 eV (46% of the mean size) in rev-vdW-DF2, 0.50 (55%) in r²SCAN+rVV10, 0.35 (39%) in optB88-vdW and 0.16 (18%) in RPBE. On average rev-vdW-DF2 put the 7 from the gas 0.56 eV (77%) too low, the 5 splittings on the surface 0.29 eV (31%) too low and the 3 recombinations 0.28 eV (22%) too high. In rev-vdW-DF2, 29 differences between them of over 0.2 eV (0.87 on average) were 58% off, and 86% had the right sign. So rev-vdW-DF2 missed our pass mark (0.2 eV and 25%, with differences under 50% off and 85% right in sign). RPBE met it. Trends between faces are barely tested. No measured case had a halogen, a precursor or a large ligand, or was on Mo or a silicide.", "A random 162 steps were searched again on PET-MAD alone, about three times as hard and from another seed. In rev-vdW-DF2 its top was over 0.1 eV lower (about 14% of a typical barrier) in 24, and that much higher in 11. Only 10 of the lower ones were converged saddles that lead to the products, and those were at most 0.5 eV lower.", "As a test of the program alone, VASP made r²SCAN+rVV10 single points on the same structures for 1099 steps of smaller fragments without spin. Its barriers differed from our DFT code's by a mean 0.004 eV (0.6% of their mean size), and by at most 0.03."], "outcome": "The top is a saddle that was converged on DFT's forces, with a negative curvature along its mode. DFT relaxations from its two sides gave the structures before and after it. Those could stop at 0.05 eV/Å, so either may be a shelf and no true minimum.", "top_above_the_reactants_eV": {"rev-vdW-DF2": 0.73, "r²SCAN+rVV10": 0.74, "optB88-vdW": 0.7, "RPBE": 0.75, "range": "0.05 eV, 7% of their mean size (0.04 eV without RPBE)"}, "reaction_energy_eV": {"rev-vdW-DF2": -0.02, "r²SCAN+rVV10": -0.06, "optB88-vdW": -0.07, "RPBE": -0.01, "range": "0.06 eV, of values near zero (0.05 eV without RPBE)", "signs": "too near zero to tell"}, "rates": {"about": "By transition-state theory, at kT/h over the highest in free energy of the top and the two sides, with no tunnelling, diffusion or count of equivalent paths. Where two fragments meet, a constant is per site, and is to be multiplied by both coverages. The adsorbate's atoms vibrate harmonically on a rigid slab, with imaginary modes and those under 50 cm⁻¹ raised to that, which understates the entropy of what is loosely bound.", "°C": [200, 300, 400], "forward": {"rev-vdW-DF2_zero_point_change_to_the_top_eV": -0.17, "rev-vdW-DF2_prefactor_over_the_top_at_300_°C_per_s": "7.1e+12", "log10_rate_constant_per_s": {"rev-vdW-DF2": [6.8, 8.0, 8.8], "r²SCAN+rVV10": [6.7, 7.8, 8.6], "optB88-vdW": [7.1, 8.1, 8.9], "RPBE": [6.6, 7.8, 8.6], "range": [0.5, 0.3, 0.3], "range_without_RPBE": [0.4, 0.3, 0.3]}}, "backward": {"rev-vdW-DF2_zero_point_change_to_the_top_eV": 0.04, "rev-vdW-DF2_prefactor_over_the_top_at_300_°C_per_s": "5.6e+12", "log10_rate_constant_per_s": {"rev-vdW-DF2": [4.4, 5.9, 6.9], "r²SCAN+rVV10": [3.8, 5.4, 6.5], "optB88-vdW": [4.1, 5.6, 6.7], "RPBE": [4.3, 5.8, 6.8], "range": [0.6, 0.5, 0.4], "range_without_RPBE": [0.6, 0.5, 0.4]}}}, "in_rev-vdW-DF2": {"apart": {"CH3CH2CH2C*": "C to 2 Sc and 2 Si; C to 1 Sc; H to 1 Sc", "CH3CH2CHC*": "C to 3 Sc and 1 Si; C to 2 Sc; H to 1 Sc (×2); C to 1 Sc", "H*": "H to 2 Sc"}, "along_the_path": {"before": {"eV_against_the_top_on_the_structures_mesh": -0.59, "parting_C2–H4_Å": 1.16, "bonded": "C to 2 Sc and 1 Si; C to 1 Sc; H to 1 Sc (×2)"}, "top": {"eV_against_the_top_on_the_structures_mesh": 0.0, "parting_C2–H4_Å": 1.9, "bonded": "C to 2 Sc and 1 Si; C to 1 Sc; H to 1 Sc (×2)"}, "after": {"eV_against_the_top_on_the_structures_mesh": -0.46, "parting_C2–H4_Å": 3.28, "bonded": "C to 2 Sc and 1 Si; C to 1 Sc (×2); H to 2 Sc; H to 1 Sc"}}, "at_the_top": {"bonds_to_the_slab_Å": {"C1–Si(s)": [1.91], "C1–Sc(s)": [2.22, 2.36], "C2–Sc(s)": [2.61], "H4–Sc(s)": [1.92], "H7–Sc(s)": [2.28]}, "own_bonds_Å": {"C1–C2": 1.4, "C2–C5": 1.52, "C5–C8": 1.52}, "bader_charge_e": -1.88, "bader_charges_e": {"C1": -1.32, "C2": -0.07, "C5": 0.0, "C8": 0.03}, "work_function_eV": {"clean": 2.93, "with_it": 3.07}, "d_band_centre_of_the_bonded_atoms_when_clean_eV": 1.38, "largest_move_of_a_slab_atom_Å": 0.22, "wavenumbers_cm-1": "574i 53 84 188 192 207 260 293 422 447 571 647 832 872 909 1024 1051 1072 1224 1232 1242 1290 1355 1373 1441 1448 1463 2693 2794 2944 2980 3008 3014", "structure_Å": "C1 0.00 0.00 1.10; C2 0.44 0.77 2.19; H3 0.77 0.22 3.08; H4 2.25 1.29 1.95; C5 -0.01 2.19 2.49; H6 -1.09 2.28 2.26; H7 0.58 2.89 1.84; C8 0.24 2.63 3.93; H9 1.31 2.56 4.16; H10 -0.31 1.99 4.63; H11 -0.08 3.67 4.09; Si(s) -0.53 0.68 -0.60; Sc(s) 2.10 0.58 0.18; Sc(s) -0.22 -1.95 0.07; Sc(s) -0.71 3.36 0.01"}}, "run_times": ["a search for a fragment's poses with the learned potential PET-MAD (75 atoms): 478 s on 16 vCPUs (AMD EPYC).", "a search for a step's saddles with the learned potential PET-MAD (75 atoms): 436 s on 16 vCPUs (Intel Xeon).", "rev-vdW-DF2 search for a saddle and its ends in our DFT code, with the learned potential PET-MAD choosing the steps (75 atoms): 526 s on 16 vCPUs (AMD EPYC).", "rev-vdW-DF2 relaxation of a slab in our DFT code (64 atoms): 66 s on 16 vCPUs (Intel Xeon).", "rev-vdW-DF2 single point on a slab in our DFT code, with a search for lower electronic states, 3 runs (64 to 75 atoms): 26 to 242 s each on 16 vCPUs (AMD EPYC, Intel Xeon).", "r²SCAN+rVV10 single point on a slab in our DFT code, with a search for lower electronic states, 2 runs (64 to 75 atoms): 99 to 556 s each on 16 vCPUs (AMD EPYC, Intel Xeon).", "optB88-vdW single point on a slab in our DFT code, with a search for lower electronic states, 2 runs (64 to 75 atoms): 34 to 48 s each on 16 vCPUs (AMD EPYC).", "RPBE single point on a slab in our DFT code, with a search for lower electronic states, 2 runs (64 to 75 atoms): 47 to 48 s each on 16 vCPUs (Intel Xeon).", "searches for saddles and their ends with a learned potential, and not DFT (75 atoms): 31 s on one shared H100.", "rev-vdW-DF2 force constants of an adsorbate by finite differences in our DFT code, 2 runs (75 atoms): 313 to 416 s each on 16 vCPUs (AMD EPYC)."]}